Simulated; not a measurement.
{"formula": "CsCl", "space_group": "Pm-3m", "property": "an insulator's band gap by Slater's half-occupation idea, a semilocal stand-in for GW", "method": {"name": "the DFT-1/2 method, starting from the crystal as relaxed in r²SCAN+rVV10", "program": "VASP 6.6.1; Quantum ESPRESSO 7.5 for the free atoms' tabulated potentials", "run_in": "PBEsol-1/2", "in_general": "Ferreira, Marques and Teles's method (2008) adds to PBEsol the change in an atom's potential on losing half an electron, cut off to give the widest gap. It is self-consistent, without spin–orbit coupling. Against Tran and Blaha's measured gaps (2017), ours average 0.3 eV too wide for 32 semiconductors (at worst 1.0), and too narrow for five wide-gap oxides (0.5), seven wide-gap halides (1.0), and copper(I) oxide and halides (0.9). Quantum ESPRESSO's atomic code gives that change in the potential, and VASP the levels. Our own scripts trim the change, add it to the PAW data, choose the shells and radii, and find the band edges.", "caveats": ["Its base functional and its rule for d shells were kept here partly because the alternatives overshot measured gaps further, and this crystal may have been among those compared."]}, "structure": {"cell": {"a": 4.085}, "sites": [["Cs", "1a", 0, 0, 0], ["Cl", "1b", 0.5, 0.5, 0.5]], "relaxed_in": "r²SCAN+rVV10", "starting_structure": "a measured one from the Crystallography Open Database"}, "values": {"band_gap_in_PBEsol-1/2_in_eV": 7.57, "excess_of_the_least_direct_gap_over_the_band_gap_in_PBEsol-1/2_in_eV": 0}, "notes_on_the_results": {"notes": ["Band gap in PBEsol-1/2, by VASP, on the structure that r²SCAN+rVV10 gave: 7.57 eV, direct, at Γ.", "In plain PBEsol, the valence top's projection on the atoms' orbitals is 94% Cl p. Half an electron was taken from Cl 3p.", "The radius was scanned on a coarser k-mesh, where plain PBEsol gives a gap of 5.17 eV. With Cl 3p's potential cut off at 1.72, 2.02 and 2.36 Å, the gap is 7.42, 7.56 and 7.18 eV, so 1.94 Å was taken, at the peak of a curve through those.", "With the correction, the projection is 87% Cl p and 13% Cs p at the valence top, and 80% Cs s and 20% Cl s at the conduction bottom. Only 53% of the bottom projects on the atoms' orbitals, so much of it lies outside their spheres, which those shares don't show.", "Band gap in r²SCAN+rVV10 itself, by our DFT code in the ground state: 5.81 eV, direct, at Γ."]}, "run_times": {"this_calculation": ["VASP, PBEsol-1/2 ground state and band-edge search, with the coarser runs that choose the correction (2 atoms, 128 k-points): 32 s on 16 vCPUs (AMD EPYC)."]}}